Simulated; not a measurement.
{"formula": "KCu4AsS4", "space_group": "P2_1", "property": "point defect", "of": {"defect": "Mg on Cu's site", "site": ["Cu", "2a", 0.4242, 0.1156, 0.8739]}, "method": {"name": "r²SCAN supercell at one k-point, searched from several starting structures in PBEsol, corrected for its size, and set against HSE06's band edges", "program": "VASP 6.6.1, with our DFT code for the band edges and the permittivity, and pydefect 0.10.1 for the correction"}, "notes": ["Only the nearest neighbours are listed, so longer bonds may be left out.", "The remaining notes are on the crystal's structure and ground state.", "r²SCAN puts Cu's and Ag's filled d levels too high, so such a compound's gap is typically 0.6 to 1.1 eV too narrow, and can close."], "caution": "Some of these results are doubtful; see the notes after them.", "structure": {"cell": {"a": 6.498, "b": 6.388, "c": 9.571, "beta": 102.97}, "sites": [["K", "2a", 0.1749, 0, 0.1363], ["Cu", "2a", 0.1347, 0.4907, 0.3889], ["Cu", "2a", 0.2065, 0.143, 0.5462], ["Cu", "2a", 0.4242, 0.1156, 0.8739], ["Cu", "2a", 0.48, 0.8543, 0.514], ["As", "2a", 0.3014, 0.6392, 0.7474], ["S", "2a", 0.0375, 0.4421, 0.6017], ["S", "2a", 0.1138, 0.9059, 0.8082], ["S", "2a", 0.3438, 0.4379, 0.9481], ["S", "2a", 0.4391, 0.622, 0.341]], "relaxed_in": "r²SCAN", "starting_structure": "a measured one from the Crystallography Open Database"}, "values": {"host_band_gap_eV": 2.25, "stable_charges": null, "transition_levels": [{"charges": "+1/0", "above_valence_band_eV": null, "below_conduction_band_eV": null}, {"charges": "0/-1", "above_valence_band_eV": null, "below_conduction_band_eV": null}], "formation_energy_with_fermi_level_at_valence_band_top_eV": {"+1": -0.06, "0": null, "-1": 3.04}, "formation_energy_with_fermi_level_in_mid_gap_eV": null, "growth_for_these_energies": {"favours_the_defect": "most", "chemical_potentials_from_elements_at_0_K_eV": {"Mg": -2.75, "Cu": -0.08}, "in_equilibrium_with": ["the phases into which the crystal would decompose, in its place", "solid Cu₉As₄S₁₂ (structure by analogy)", "solid CuAsS from the Materials Project", "solid KCu₂S₂ from the Materials Project", "solid KCu₃S₂ (structure by analogy)", "solid MgS from the Materials Project"]}, "unpaired_electrons": {"+1": 0, "0": 1, "-1": 0}}, "ground_state": {"method": "r²SCAN", "program": "our DFT code", "energy_above_hull_meV_per_atom": 21, "magnetic_order": "none"}, "notes_on_the_results": {"notes": ["Charges from +1 to −1 were calculated, in a supercell of 80 atoms whose images lie 12.1 Å apart. There, at one mean-value k-point, away from Γ, VASP relaxed 14 defect structures with PBEsol, and then, with r²SCAN, the best at each charge that the defect held. A relaxation stops, often at its first step in the second functional, once it is predicted to gain under 4 meV more in the first or 8 meV in the second, and that gain is counted. One that runs out of steps may have up to 50 meV left. The size correction (after Kumagai and Oba) uses a static permittivity of 9.0 to 13.6 by axis. Of three sites it is on the one that is lowest at a charge of +1, by 0.29 and 0.40 eV in PBEsol. Its other charges were started only there, and on another site its levels may differ. Of the four sites that Cu has, only three were calculated.", "Aligned by the mean electrostatic potential, HSE06's valence-band top lies 0.67 eV below r²SCAN's, and its conduction-band bottom 0.13 eV above r²SCAN's, whose gap is 1.44 eV with the supercell's settings. Unless it is said below, a deep level stays put while those edges move, so its depth changes by that edge's shift.", "The charges' crossing (+1/−1) lies 1.55 eV above the valence-band top.", "At a charge of +1, it has 4 S at 2.40 to 2.45 Å, where Cu had 4 S at 2.28 to 2.42 Å. At a charge of −1, it has 4 S at 2.36 to 2.52 Å, where Cu had 4 S at 2.28 to 2.42 Å, and one S atom has moved 1.1 Å off its site. At a charge of 0 the defect has the localised electron. 25% of its orbital is on one As, with 14% on one S and 14% on one Cu nearby. The As's 3 bonds to S, of 2.22 to 2.33 Å, change by between −0.03 and +0.64 Å. At one Cu, the angle between its two bonds closes from 167° to 151°. A bond breaks between one As and one S, which part from 2.31 to 2.95 Å.", "These energies put the crystal 21 meV per atom above its competing phases of other formulas, which is within the functional's error, so it is taken as level with them, which narrows the chemical potentials' range or fixes them.", "The following capture's numbers are only for information, and aren't settled, since the energy of one of its two charges isn't. At a charge of 0 the defect can capture a hole from the valence-band top, which frees 1.43 eV. The atoms then move, by 5.2 amu^½ Å in mass-weighted distance, and give 0.62 eV to phonons, so the emission peaks at 0.81 eV. Of that relaxation, 0.04 eV is the correction for the cell's size, mostly for the ions' polarisation beyond it. The motion and its forces are only those within the cell. By the forces that set off that motion, the phonons' mean energy is 15 meV, and so the Huang–Rhys factor is 43. That makes the band 0.22 eV wide at half its height in the cold, and 0.43 eV at 300 K. The two states' parabolas cross 0.26 eV up, which is the classical barrier to capture without light. Any error in HSE06's gap passes into these energies.", "At a charge of 0 the electron is loosely trapped. In our tests such ones came out up to 1.1 eV deeper than in HSE06, so that charge's energy and levels aren't settled. That charge may be the lowest in mid-gap, so the energy there isn't settled.", "These numbers aren't settled, and are only for information. The charges that came out stable are +1, 0 and −1. With the Fermi level at the valence-band top, the formation energy came out at 1.37 eV at a charge of 0. A localised carrier's energy is from an orbital of the distorted cell without it, and moves with its band edge from r²SCAN to HSE06. Counted from the valence-band top, the runs put the level (+1/0) at 1.43 eV and the level (0/−1) at 1.67 eV. In mid-gap the formation energy came out at 1.06 eV.", "With the Fermi level less than 0.06 eV above the valence-band top its energy is below zero, so it would form until it had pushed the Fermi level back."], "on_the_method": {"known_error": "Twenty donors' levels were 0.15 eV from measured ones on average, but the seven deeper than 0.1 eV were 0.4 off and the worst 1.4; formation energies were 0.5 eV off for Schottky and Frenkel pairs, nearly all in halides, and a like calculation of neutral oxygen vacancies was 0.8 eV off."}}, "run_times": {"this_property": ["Our DFT code, r²SCAN single point (20 atoms, 24 k-points): 24 s on 4 vCPUs (AMD EPYC).", "Our DFT code, HSE06 single point with band energies (20 atoms, 48 k-points, bands at 4 k-points): 4.7 min on 32 vCPUs (AMD EPYC).", "Our DFT code, r²SCAN single point with band energies (20 atoms, 48 k-points, bands at 4 k-points): 16 s on 4 vCPUs (AMD EPYC).", "Our DFT code, r²SCAN DFPT Γ-point phonons, permittivity and Born charges with their ground state (20 atoms, 60 k-points, further k-points of its own for the field's response): 3.3 min on 16 vCPUs (AMD EPYC).", "pydefect, finite-size charge corrections, 21 runs: 2 to 4 s each on 4 vCPUs, summing to 55 s.", "Its runs, timed or not, include those on the perfect crystal, and any on an element, but not those behind its hull of competing phases."]}}